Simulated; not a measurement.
{"formula": "CsAm(SO4)2", "space_group": "P-3", "property": "relaxed structure and formation energy", "method": {"name": "r²SCAN", "program": "dft", "known_error": "On compounds of Pa to Cm in our tests, with or without rVV10, it missed over 50 measured formation enthalpies by 0.07 to 0.08 eV per atom and 147 volumes by 2.2% on average."}, "notes": ["DFT took every step of the relaxation. No distortion of lower symmetry was looked for, except any that an order of spins or orbitals brings, so the crystal may be unstable against one.", "The values with spin–orbit coupling rest on a further run, with no atom moved and the spins started along c. All the others leave it out. With Pa to Cm we haven't tested the coupling's effect on the formation energy against measurement, and it can differ much between functionals and between programs.", "The hull is built from a list of measured and predicted phases of these elements, in the same method. Most of those were relaxed by a learned potential and then loosely by DFT, which in a few left the potential's cell as it was.", "In our tests the cohesive energies of Th to Cm missed by up to 1 eV per atom.", "The density takes Am's mass number as 243.", "A label such as O1 counts that element's sites, in the structure's order.", "Our list of phases has no other structure of this formula, so none was compared.", "Nearly all the compounds of Am from which the hull is built are copies of like elements' compounds, so a missing competing phase is likelier than usual.", "A partly filled 5f shell has several states in r²SCAN, and a calculation can end in one that is up to 0.1 eV per atom above the lowest, with another gap and another ranking of the magnetic orders. In our tests against measurement, r²SCAN bound trivalent americium too weakly, by about 0.8 eV for each Am atom, and tetravalent by 0.4. So it can make americium divalent where it really isn't.", "The moments on americium are the spins alone, without the orbital moment. In trivalent americium, the usual kind, the orbital moment cancels the spin, so americium may really have no moment.", "Americium has no stable isotope, so this crystal is radioactive.", "Its gap is called direct or indirect in the zone of the magnetic cell, which is twice as large as the crystal's primitive cell and folds its bands. r²SCAN puts the filled 5f levels of americium too high and the empty ones too low, so the real gap may be much wider than r²SCAN's, as it was by 1.5 to 2 eV in our tests of three dioxides.", "With spin–orbit coupling a gap in r²SCAN is usually too narrow, so it needn't be nearer the real one than the gap without.", "r²SCAN can choose the wrong magnetic order, or give one to a crystal that really has none."], "values": {"formation_energy_eV_per_atom": -2.102, "energy_above_hull_meV_per_atom": 0, "cohesive_energy_eV_per_atom": 4.74, "band_gap_eV": 0.79, "gap_is_direct": true, "least_direct_gap_eV": 0.79, "density_g_per_cm3": 4.26, "volume_Å3_per_atom": 18.44, "magnetic_order": "antiferromagnetic", "kind_of_order_is_decided_in_this_method": true, "net_moment_μB_per_formula_unit": 0.0, "formation_energy_with_spin_orbit_eV_per_atom": -2.112, "band_gap_with_spin_orbit_eV": 0.55, "dimensions_of_bonding": 3, "is_polar": false, "nearest_neighbours_Å": {"S–O": 1.45, "Am–O": 2.34, "Cs–O": 3.27}, "neighbours": {"Cs": "12 O (6 at 3.27 and 6 at 3.52 Å)", "Am": "6 O at 2.34 Å [AmO₆ octahedron]", "S": "4 O (1 at 1.45 and 3 at 1.49 Å)", "O1": "1 S at 1.45 Å and 3 Cs at 3.27 Å", "O2": "1 S at 1.49 Å, 1 Am at 2.34 Å and 1 Cs at 3.52 Å"}, "lowest_mixture_of_other_formulas": [{"formula": "Am2(SO4)3", "space_group": "C2/c", "share_of_atoms": 0.708, "formation_energy_eV_per_atom": -2.126, "structure_is_by_analogy": true}, {"formula": "Cs2SO4", "space_group": "Pnma", "share_of_atoms": 0.292, "formation_energy_eV_per_atom": -2.043, "structure_is_from": "the Materials Project"}], "energy_above_that_mixture_meV_per_atom": 0}, "structure": {"cell": {"a": 5.389, "c": 8.798}, "sites": [["Cs", "1a", 0, 0, 0], ["Am", "1b", 0, 0, 0.5], ["S", "2d", "1/3", "2/3", 0.2795], ["O", "2d", "1/3", "2/3", 0.1147], ["O", "6g", 0.1032, 0.3866, 0.3394]], "relaxed_in": "r²SCAN", "before_relaxation": {"source": "a guess, made by putting other elements into another crystal's structure, with its cell estimated from like compounds, by learned potentials and a fit to DFT's volumes", "space_group": "P-3", "cell": {"a": 5.504, "c": 8.92}, "sites": [["Cs", "1a", 0, 0, 0], ["Am", "1b", 0, 0, 0.5], ["S", "2d", "1/3", "2/3", 0.2817], ["O", "2d", "1/3", "2/3", 0.1179], ["O", "6g", 0.135, 0.3792, 0.3414]]}}, "notes_on_the_results": {"notes": ["Through its 6 O, Am shares corners with 6 S. Through its 4 O, S shares corners with 3 Am. That count leaves out Cs.", "The formation energy is relative to bcc Cs, distorted double hcp Am (antiferromagnetic in r²SCAN, unlike the real metal), orthorhombic S₈ and O₂ molecules.", "The relaxed crystal is itself among the listed phases, one built by analogy with a form of CsSmS₂O₈.", "Spin–orbit coupling changes the gap by at most a third, and on average narrows the direct gaps by under a third of the least one, so the bands are taken not to be inverted by it."]}, "run_times": {"relaxation_and_ground_state": ["r²SCAN single point, 2 runs (12 atoms, spin-polarised): 46 s (48 k-points) and 64 s (144 k-points, light settings) on 4 vCPUs (Intel Xeon).", "r²SCAN single point, 9 runs (spin-polarised): from 8 s (12 atoms, 150 k-points, light settings) to 7.2 min (24 atoms, 96 k-points) on 16 vCPUs, summing to 18 min.", "r²SCAN relaxation, 2 runs (12 atoms, spin-polarised): 79 s (81 k-points, 12 steps) and 4.6 min (450 k-points, 8 steps) on 16 vCPUs.", "r²SCAN relaxation (24 atoms, 48 k-points, spin-polarised, 2 steps): 4.8 min on 32 vCPUs (Intel Xeon).", "r²SCAN relaxation, with its SCF unconverged (24 atoms, 48 k-points, spin-polarised): 3.1 min on 16 vCPUs (Intel Xeon).", "r²SCAN single point with band energies, 3 runs (24 atoms, spin-polarised): from 27 s (36 k-points, bands at 14 k-points) to 7.7 min (96 k-points, bands at 188 k-points) on 16 vCPUs, summing to 15 min.", "r²SCAN+SOC single point with band energies, 2 runs (24 atoms, 36 k-points): 2.4 min (bands at 14 k-points) and 18 min (with a search for the band edges over many further k-points) on 16 vCPUs (AMD EPYC).", "Together these used 19 vCPU-hours."]}}